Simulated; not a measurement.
{"formula": "TiAlGe", "space_group": "Cmcm", "property": "relaxed structure and formation energy", "method": {"name": "r²SCAN", "program": "dft", "known_error": "On alloys and other crystals with few anions or none in our tests, it missed measured formation enthalpies by 0.05 eV per atom and volumes by 1.5% on average. Its competing phases and elements may have used any of our builds. Put on one zero, their energies agreed within 0.13 meV per atom in nine of ten, but about one magnetic run in fifty ended in another state."}, "notes": ["A learned potential took the relaxation's first steps, and DFT finished it. No distortion of lower symmetry was looked for, except any that an order of spins or orbitals brings, so the crystal may be unstable against one.", "The hull is built from a list of measured and predicted phases of these elements, in the same method. Most of those were relaxed by a learned potential and then loosely by DFT, which in a few left the potential's cell as it was.", "In our tests the cohesive energies of 22 transition metals missed by 0.4 eV per atom on average, and a compound carries its elements' errors in proportion.", "The states at the Fermi level are averaged over about 0.1 eV.", "The formation energy is relative to ω-Ti (lower in r²SCAN than its usual form), fcc Al and diamond Ge.", "Our list of phases has no other structure of this formula, so none was compared."], "values": {"formation_energy_eV_per_atom": -0.448, "energy_above_hull_meV_per_atom": 46, "cohesive_energy_eV_per_atom": 4.5, "band_gap_eV": 0.0, "states_at_fermi_level_per_eV_per_atom": 0.39, "unenhanced_sommerfeld_coefficient_mJ_per_K2_per_mol_of_atoms": 0.92, "density_g_per_cm3": 5.2, "volume_Å3_per_atom": 15.7, "magnetic_order": "none", "dimensions_of_bonding": 3, "is_polar": false, "nearest_neighbours_Å": {"Al–Al": 2.65, "Ti–Ge": 2.65}, "neighbours": {"Ti": "6 Ge (4 at 2.65 and 2 at 2.90 Å), 4 Al (2 at 2.85 and 2 at 2.88 Å) and 2 Ti at 3.03 Å [cuboctahedron]", "Al": "4 Al at 2.65 Å, 4 Ti (2 at 2.85 and 2 at 2.88 Å) and 4 Ge (2 at 3.00 and 2 at 3.01 Å) [cuboctahedron]", "Ge": "6 Ti (4 at 2.65 and 2 at 2.90 Å), 2 Ge at 2.75 Å and 4 Al (2 at 3.00 and 2 at 3.01 Å) [cuboctahedron]"}, "lowest_mixture_of_other_formulas": [{"formula": "Ti2AlGe3", "space_group": "Amm2", "share_of_atoms": 0.56, "formation_energy_eV_per_atom": -0.473, "structure_is_from": "the Materials Project"}, {"formula": "TiAl3", "space_group": "I4/mmm", "share_of_atoms": 0.32, "formation_energy_eV_per_atom": -0.44}, {"formula": "Ti5Ge4", "space_group": "Pnma", "share_of_atoms": 0.12, "formation_energy_eV_per_atom": -0.737, "structure_is_from": "the Materials Project"}], "energy_above_that_mixture_meV_per_atom": 46}, "structure": {"cell": {"a": 3.762, "b": 13.455, "c": 3.722}, "sites": [["Ti", "4c", 0, 0.0888, 0.25], ["Al", "4c", 0, 0.7508, 0.25], ["Ge", "4c", 0, 0.4248, 0.25]], "relaxed_in": "r²SCAN", "before_relaxation": {"source": "a calculated one, made by putting other elements into a structure from the Materials Project or the Crystallography Open Database and relaxing it with the learned potential PET-OMat", "space_group": "Cmcm", "cell": {"a": 3.781, "b": 13.69, "c": 3.73}, "sites": [["Ti", "4c", 0, 0.0907, 0.25], ["Al", "4c", 0, 0.7504, 0.25], ["Ge", "4c", 0, 0.4262, 0.25]]}}, "notes_on_the_results": {"notes": ["No lower state came from starting with parallel or opposed spins."]}, "run_times": {"relaxation_and_ground_state": ["The learned potential PET-MAD, first guess at the structure, which DFT may not use (6 atoms): 10 s on 4 vCPUs (AMD EPYC).", "r²SCAN single point, 8 runs: from 4 s (6 atoms, 100 k-points, spin-polarised) to 18 s (6 atoms, 336 k-points, spin-polarised, light settings) on 4 vCPUs, summing to 72 s.", "r²SCAN single point, 4 runs (spin-polarised, light settings): from 4 s (6 atoms, 336 k-points) to 5 s (12 atoms, 192 k-points) on 16 vCPUs (AMD EPYC), summing to 19 s.", "r²SCAN relaxation, 2 runs (6 atoms): 12 s (400 k-points, 6 steps) and 66 s (896 k-points, 5 steps) on 4 vCPUs.", "r²SCAN single point with band energies (6 atoms, 512 k-points, bands at 364 k-points): 17 s on 4 vCPUs (AMD EPYC).", "Together these used 17 vCPU-minutes."]}}